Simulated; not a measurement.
{"formula": "CsCuICl6", "space_group": "P1", "property": "band gap", "method": {"name": "HSE06, without phonons or spin–orbit coupling, but for the values that name the coupling", "program": "dft", "known_error": "In our tests on 44 magnetic insulators of 3d metals, HSE06 missed the measured gap, mostly an edge of absorption, by 0.7 eV on average, and was usually too wide."}, "notes": ["The least direct gap is taken within one spin.", "Excitations within a partly filled d shell can absorb light far below this gap.", "That is with the moments along c, and is only an estimate, since a magnet's band edges may be other states in the two methods.", "Coordinates of k are in the reciprocal axes of the conventional cell.", "The remaining notes are on the crystal's structure and ground state.", "r²SCAN+rVV10 can choose the wrong magnetic order, or give one to a crystal that really has none."], "caution": "The crystal's structure or ground state is in some doubt; see the notes after the results.", "structure": {"cell": {"a": 6.016, "b": 5.697, "c": 8.446, "alpha": 91.54, "beta": 92.7, "gamma": 109.96}, "sites": [["Cs", "1a", 0, 0, 0], ["Cu", "1a", 0.5375, 0.2244, 0.7649], ["I", "1a", 0.4609, 0.5763, 0.4342], ["Cl", "1a", 0.1145, 0.5391, 0.2593], ["Cl", "1a", 0.2432, 0.1481, 0.565], ["Cl", "1a", 0.4257, 0.8306, 0.829], ["Cl", "1a", 0.6925, 0.9823, 0.3453], ["Cl", "1a", 0.6411, 0.3794, 1.011], ["Cl", "1a", 0.8, 0.5455, 0.6387]], "relaxed_in": "r²SCAN+rVV10", "starting_structure": "a calculated one from the Alexandria database"}, "values": {"band_gap_eV": 2.6, "gap_type": "between opposite spins", "valence_top_at": "zone-boundary point k = (0, 0.5, −0.5)", "conduction_bottom_at": "zone-boundary point k = (0.5, 0, −0.5)", "least_direct_gap_eV": 2.78, "least_direct_gap_at": "zone-boundary point k = (0.5, 0, −0.5)", "band_gap_with_spin_orbit_eV": 2.6, "sizes_of_the_largest_moments_within_atomic_spheres_μB": {"Cu": 0.63}}, "ground_state": {"method": "r²SCAN+rVV10", "program": "dft", "energy_above_hull_meV_per_atom": 72, "band_gap_eV": 1.11, "band_gap_with_spin_orbit_eV": 1.11, "magnetic_order": "ferromagnetic", "kind_of_order_is_decided_in_this_method": false}, "notes_on_the_results": {"notes": ["The valence top is in the majority spin, and the conduction bottom in the other.", "Spin–orbit coupling doesn't change the gap in r²SCAN+rVV10 on this structure, and so is taken not to change HSE06's.", "The remaining notes are on the crystal's structure and ground state.", "The crystal's relaxation moved far from the starting structure.", "The magnetic order is undecided, since the lowest states are too close to rank with confidence.", "The gap depends on the order: in r²SCAN+rVV10 and on the same k-points, another state, with opposed spins and no net moment, has a gap that is 0.06 eV wider."]}, "run_times": {"this_property": ["HSE06 single point with band energies (9 atoms, 24 k-points, bands at 5 k-points, spin-polarised): 28 s on 16 vCPUs (Intel Xeon)."]}}